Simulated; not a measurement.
{"formula": "SrMg5Ga2", "space_group": "Immm", "property": "surface energy and work function", "of": {"face": "(0 1 1)", "terminations": ["Sr, with Mg at 1.03 Å beneath it as cut", "Mg, with Ga at 0.53 Å beneath it as cut"]}, "method": {"name": "r²SCAN on a slab", "program": "dft", "known_error": "In our r²SCAN tests, work functions were 0.2 eV too low on average and up to 0.7 (37 faces of 16 crystals), and five elements' mean surface energies within 21% of measurement; compounds' are untested."}, "notes": ["The surface stress is rough: in our test on one face of a metal, it went from 0.8 to 1.9 N/m with the mesh and the thickness.", "The cut breaks 23.6 Sr–Mg (3.81 to 4.11 Å), 6.7 Mg–Ga (2.75 Å), 6.7 Mg–Mg (3.14 Å) and 6.7 Sr–Ga (3.36 Å) bonds per nm², for the two new faces together.", "The slab's two sides differ, so its energy and stress are their means, and any pair of numbers is in the order of the terminations.", "The slab is bare and stoichiometric. A learned potential (PET-OMat) chose its cut and starting positions, from which r²SCAN relaxed it, with its middle held. A reconstruction may have been missed, and no other thickness was tried."], "structure": {"cell": {"a": 4.436, "b": 8.226, "c": 10.525}, "sites": [["Sr", "2a", 0, 0, 0], ["Mg", "2d", 0.5, 0, 0.5], ["Mg", "8l", 0, 0.1823, 0.3413], ["Ga", "4j", 0.5, 0, 0.2403]], "relaxed_in": "r²SCAN", "starting_structure": "a calculated one from the Alexandria database", "slab": {"atoms": 16, "thickness_A": 13.0, "surface_cell": {"a": 4.44, "b": 7.04, "gamma": 71.6}}}, "values": {"mean_surface_energy_J_per_m2": 0.9, "work_function_eV": [2.47, 3.62], "mean_tensile_surface_stress_averaged_over_directions_N_per_m": 0.1, "outer_atoms_move_out_from_slab_middle_A": [{"Sr": -0.36}, {"Mg": -0.07}]}, "ground_state": {"method": "r²SCAN", "program": "dft", "energy_above_hull_meV_per_atom": 0, "magnetic_order": "none"}, "notes_on_the_results": {"notes": ["Another cut of this face gives 0.9 J/m²."]}, "run_times": {"this_property": ["The learned potential PET-OMat, first guess at the structure, which DFT may not use (8 atoms): 9 s on 4 vCPUs (Intel Xeon).", "The learned potential PET-OMat, screening and relaxations of candidate slabs, 3 runs (at most 112 atoms): from 29 s (1 face) to 3.6 min (13 faces) on 16 vCPUs (AMD EPYC), summing to 4.7 min.", "r²SCAN relaxation in a fixed cell, 4 runs (cell with vacuum): from 22 s (24 atoms, 36 k-points, 4 steps) to 70 s (40 atoms, 20 k-points, 7 steps) on 16 vCPUs (Intel Xeon), summing to 3.6 min.", "r²SCAN single point, 8 runs: from 29 s (16 atoms, 104 k-points, cell with vacuum) to 2.1 min (32 atoms, 56 k-points, cell with vacuum) on 16 vCPUs (Intel Xeon), summing to 7.5 min.", "Together these used 4.2 vCPU-hours.", "These runs were for 4 cuts of its faces together."]}}